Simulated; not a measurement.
{"formula": "PdC6N4H8Cl2", "space_group": "P-1", "property": "band gap", "method": {"name": "HSE06, without phonons or spin–orbit coupling, but for the values that name the coupling", "program": "dft", "known_error": ""}, "notes": ["If this gap lies between the filled and the empty d levels of Pd, excitations within that shell can absorb light far below it.", "Coordinates of k are in the reciprocal axes of the conventional cell."], "caution": "The crystal's structure or ground state is in some doubt; see the notes after the results.", "structure": {"cell": {"a": 3.798, "b": 7.124, "c": 8.642, "alpha": 93.48, "beta": 101.39, "gamma": 91.6}, "sites": [["Pd", "1a", 0, 0, 0], ["C", "2i", 0.2908, 0.7707, 0.5873], ["C", "2i", 0.388, 0.6131, 0.6692], ["C", "2i", 0.4681, 0.9223, 0.6842], ["N", "2i", 0.3381, 0.1393, 0.1835], ["N", "2i", 0.3916, 0.3273, 0.1948], ["H", "2i", 0.1185, 0.776, 0.4726], ["H", "2i", 0.2694, 0.4031, 0.1048], ["H", "2i", 0.3197, 0.4653, 0.6432], ["H", "2i", 0.4659, 0.0707, 0.6679], ["Cl", "2i", 0.0294, 0.7303, 0.1386]], "relaxed_in": "r²SCAN+rVV10", "starting_structure": "a measured one from the Crystallography Open Database"}, "values": {"band_gap_eV": 3.72, "gap_type": "direct", "valence_top_at": "zone-boundary point k = (0, 0.5, −0.5)", "conduction_bottom_at": "zone-boundary point k = (0, 0.5, −0.5)", "least_direct_gap_eV": 3.72, "band_gap_with_spin_orbit_eV": 3.67}, "ground_state": {"method": "r²SCAN+rVV10", "program": "dft", "energy_above_hull_meV_per_atom": 268, "band_gap_eV": 2.3, "magnetic_order": "none"}, "notes_on_the_results": {"notes": ["The gap with spin–orbit coupling is HSE06's, less the 0.05 eV that the coupling takes from the gap in r²SCAN on this structure.", "The remaining notes are on the crystal's structure and ground state.", "Its volume ends 6% smaller and its cell's a ends 7% shorter than in the measured structure from which it began. The calculation leaves out thermal and zero-point expansion."]}, "run_times": {"this_property": ["HSE06 single point with band energies (21 atoms, 54 k-points, bands at 7 k-points): 25 s on 16 vCPUs (AMD EPYC).", "r²SCAN single point (21 atoms, 48 k-points): 10 s on 4 vCPUs (AMD EPYC).", "r²SCAN single point (21 atoms, 180 k-points): 13 s on 16 vCPUs (AMD EPYC).", "r²SCAN single point with band energies, 3 runs (21 atoms, 48 k-points): from 4 s (bands at 30 k-points) to 8 s (bands at 38 k-points) on 16 vCPUs (AMD EPYC), summing to 18 s.", "r²SCAN+SOC single point with band energies (21 atoms, 48 k-points, with a search for the band edges over many further k-points): 11 s on 16 vCPUs (AMD EPYC).", "Together these used 19 vCPU-minutes.", "Of these, the runs added for a study of the band edges with spin–orbit coupling (methods run: r²SCAN, r²SCAN+SOC) used 12 vCPU-minutes.", "A calculation may also rest on runs that weren't added for it."]}}